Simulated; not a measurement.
{"material": "amorphous Ta₅₆W₂₅Ge₁₉ oxide", "nominal_atomic_percent": {"Ge": 5.38, "O": 71.67, "Ta": 15.86, "W": 7.08}, "how_its_cells_were_made": "The learned potential PET-MAD-S 1.6 cooled 6 melts of about 100 atoms (starting temperature 3900 to 4300 K) at 85 to 95 K/ps, with its pressure corrected to DFT's, to 45% of their starting temperature, and then to 300 K in a few ps. VASP, in r²SCAN+rVV10 without spin, then relaxed each glass's atoms and volume at 0 K. Springs kept the hot anions from pairing. So fast a quench leaves more disorder than a real glass has, and the composition may really crystallise or unmix.", "cell": "Number 2 of 6. One cell's values scatter about the glass's.", "atoms_in_the_cell": {"Ge": 6, "O": 73, "Ta": 16, "W": 7}, "structure": {"method": "A learned potential's quench, last relaxed in r²SCAN+rVV10 by our DFT code.", "cubic_cell_side_angstrom": 11.473, "positions_angstrom": {"Ge": [[7.62, 3.17, 3.0], [0.1, 0.46, 1.41], [1.58, 6.4, 7.07], [0.97, 10.51, 4.36], [10.3, 9.26, 3.05], [8.85, 10.44, 6.99]], "O": [[4.63, 1.98, 0.9], [4.52, 9.94, 6.43], [7.34, 2.55, 0.15], [6.22, 3.74, 6.75], [0.96, 2.83, 5.67], [3.37, 3.54, 6.59], [6.84, 2.74, 4.47], [9.83, 9.17, 7.89], [11.27, 10.88, 2.83], [11.37, 9.12, 4.5], [5.63, 3.53, 10.12], [0.16, 9.18, 10.17], [9.5, 7.66, 3.24], [7.47, 5.88, 3.71], [11.06, 5.68, 2.38], [10.51, 1.97, 1.19], [7.57, 10.58, 8.19], [1.02, 4.7, 7.6], [2.12, 3.38, 9.43], [6.39, 8.1, 5.35], [8.58, 1.09, 10.15], [9.23, 2.34, 5.69], [11.44, 7.19, 6.96], [2.06, 6.5, 8.79], [4.93, 6.78, 2.1], [8.82, 9.76, 10.32], [4.41, 6.99, 10.78], [9.03, 6.55, 5.64], [2.34, 10.16, 3.18], [4.11, 4.67, 0.72], [6.39, 3.97, 2.03], [7.4, 11.14, 0.54], [4.19, 7.55, 4.69], [4.21, 10.81, 1.13], [8.65, 9.05, 5.85], [2.73, 1.16, 7.45], [8.96, 6.65, 8.3], [10.91, 8.81, 1.44], [2.2, 6.23, 2.52], [6.02, 9.36, 10.42], [2.0, 5.95, 5.41], [4.64, 6.05, 6.92], [2.77, 7.95, 6.89], [9.71, 7.35, 10.99], [10.3, 11.42, 6.74], [9.34, 4.71, 0.33], [0.35, 3.47, 3.09], [5.51, 7.98, 8.02], [1.96, 6.06, 11.23], [2.81, 8.42, 0.92], [5.37, 1.07, 6.26], [2.1, 10.55, 5.72], [10.16, 11.14, 0.51], [8.28, 4.09, 9.4], [5.09, 5.07, 4.41], [8.13, 1.61, 2.42], [7.68, 1.92, 7.81], [0.53, 4.07, 0.1], [1.39, 11.03, 0.44], [3.24, 1.21, 4.54], [7.84, 11.41, 5.72], [11.02, 5.37, 4.81], [0.02, 2.12, 7.89], [6.06, 0.85, 9.72], [1.49, 1.31, 2.23], [0.42, 0.77, 4.7], [8.76, 10.16, 3.34], [7.23, 6.52, 10.3], [6.83, 8.41, 2.93], [9.13, 4.07, 2.97], [10.86, 5.35, 9.58], [6.0, 10.64, 4.14], [2.64, 3.87, 3.84]], "Ta": [[7.18, 10.84, 10.03], [7.22, 2.48, 9.59], [1.21, 5.06, 9.81], [10.77, 4.0, 1.41], [5.87, 6.87, 3.7], [9.05, 5.65, 10.17], [1.21, 5.22, 3.8], [5.81, 7.61, 9.84], [7.15, 1.69, 6.04], [10.82, 1.63, 6.17], [1.76, 2.9, 7.62], [9.48, 5.92, 3.82], [8.61, 1.02, 0.68], [3.61, 0.23, 6.11], [3.32, 6.48, 0.98], [1.73, 2.21, 3.88]], "W": [[5.43, 3.41, 0.52], [4.46, 8.14, 6.41], [10.27, 9.08, 11.18], [9.69, 7.58, 7.0], [7.29, 9.53, 4.31], [4.8, 4.52, 6.09], [2.68, 10.15, 1.4]]}}, "density": {"method": "The volume that VASP's r²SCAN+rVV10 gave after the learned potential's quench.", "known_error": "It was 4% from the measured density (root mean square) in 45 oxide glasses and dense films.", "g_per_cm3": 6.36}, "thermal_conductivity": {"method": "Calculated by the harmonic theory of Allen and Feldman, in r²SCAN+rVV10 without spin, by our plane-wave PAW DFT code. That relaxed the cell's atoms again at its volume, to 0.003 eV/Å, and found its force constants by perturbation theory, at 500 eV and Γ. They were interpolated to 4×4×4 wavevectors, with the long-ranged forces of the Born charges. A mode's diffusivity sums its couplings to the others by the heat flux, and we gave that sum's delta function a Gaussian's standard deviation of 1.1 meV, which is four spacings of the lower half of the modes. The modes have Bose–Einstein statistics, and the structure is frozen at every temperature. Anharmonicity, the long free paths of sound waves, any electrons' heat and a film's interfaces are left out.", "known_error": "It usually reads low, and it failed its check on films. For about 55 bulk oxide glasses at room temperature, it gave a median 0.8 of the measured value, and 0.65 to 1.1 for eight in ten. About a quarter of those were measured as diffusivities, which we multiplied by our own heat capacities. For 19 oxide and nitride films the median was 0.8 too, but that range was 0.5 to 1.6, and it predicted the changes between one laboratory's films no better than assuming none. In–Zn and In–Ga–Zn oxides read 0.45 to 0.75, and no oxide of Hf or Zr could be checked. Other temperatures are nearly unchecked, and the cold values can be much lower still, as Si₃N₄'s was at 100 K.", "at_300_k_w_per_m_k": 0.563, "along_x_y_and_z_at_300_k_w_per_m_k": [0.547, 0.632, 0.511], "by_temperature_w_per_m_k": {"100 K": 0.305, "150 K": 0.404, "200 K": 0.473, "250 K": 0.525, "300 K": 0.563, "400 K": 0.615, "500 K": 0.646, "600 K": 0.665}}, "dielectric_response": {"method": "Perturbation theory in r²SCAN+rVV10 by our DFT code, on a shifted 2×2×2 mesh, with the ions' part from the harmonic modes at Γ. One soft mode can dominate that part in a cell.", "known_error": "These weren't themselves checked against measurements. In 356 oxide cells both constants were a median 2% above those of a method in VASP, whose static constant erred by about 25% against measured oxides. That one was 1.6 to 1.8 times too high for five of nine films with much La or Zr, and only 0.4 to 0.6 of the four highest measured constants, those of Nb₂O₅, SrTa₂O₆, LaLuO₃ and a bismuth borate.", "electronic_dielectric_constant": 3.78, "static_dielectric_constant": 14.4, "mean_born_charges_e": {"Ge": 4.14, "O": -2.2, "Ta": 6.22, "W": 5.14}}, "run_times": ["r²SCAN+rVV10 relaxation, perturbation theory with a field and Allen–Feldman sums in our DFT code (102 atoms): 632 s on 16 vCPUs (AMD EPYC)."]}